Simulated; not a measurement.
{"formula": "Sn6SiO8", "space_group": "P6_3mc", "property": "phonon spectrum", "method": {"name": "harmonic phonons by finite displacements in r²SCAN", "program": "Our DFT code for the forces and phonopy 4.13 for the interpolation, with our own scripts for the force constants and sums", "known_error": "In our tests of r²SCAN, 11 of 136 crystals with a measured structure had an imaginary mode, and in 7 crystals whose lowest mode was at 20i to 73i cm⁻¹, VASP's lay within 9 cm⁻¹ of it."}, "notes": ["The force constants are from frozen waves at 4 distinct wavevectors, on a superlattice that is at least 14 Å across.", "The LO–TO splitting is from Born charges and ε∞ found by perturbation theory in our DFT code with r²SCAN.", "The optical frequencies at Γ are without the shift of the longitudinal modes.", "The zone's boundary is listed only where a wave doubles the cell.", "The dispersion's lines are in the reciprocal axes of the conventional cell, and run from Γ up to the wave that doubles the primitive cell. A point with * is interpolated, which is least sure for the lowest branches, and can make a real mode imaginary. At ζ = 0 the longitudinal modes have their shift for that direction.", "A negative frequency is an imaginary one.", "The values leave out spin–orbit coupling.", "The remaining notes are on the crystal's structure and ground state.", "The gap in r²SCAN is typically 20 to 30% too narrow, by our tests."], "caution": "Some of these results are doubtful; see the notes after them.", "structure": {"cell": {"a": 7.321, "c": 11.847}, "sites": [["Sn", "6c", 0.1723, 0.8277, 0], ["Sn", "6c", 0.4941, 0.5059, 0.2425], ["Si", "2b", "1/3", "2/3", 0.499], ["O", "2b", "1/3", "2/3", 0.3601], ["O", "2b", "1/3", "2/3", 0.9781], ["O", "6c", 0.1933, 0.8067, 0.1744], ["O", "6c", 0.4559, 0.5441, 0.546]], "relaxed_in": "r²SCAN", "starting_structure": "a measured one from the Crystallography Open Database"}, "values": {"has_imaginary_modes": true, "most_imaginary_frequency_cm-1": -90, "most_imaginary_at": "Γ", "highest_frequency_cm-1": 874, "optical_frequencies_at_gamma_cm-1": [-90, -89, -68, -68, -45, -45, 26, 33, 33, 42, 47, 47, 70, 70, 77, 111, 111, 112, 112, 115, 115, 119, 119, 123, 131, 136, 144, 152, 152, 155, 155, 174, 174, 181, 191, 191, 192, 192, 199, 203, 210, 234, 234, 239, 239, 254, 263, 271, 271, 272, 272, 347, 347, 353, 354, 371, 371, 466, 466, 470, 470, 474, 483, 486, 487, 498, 498, 502, 502, 540, 544, 544, 544, 544, 576, 576, 583, 583, 610, 805, 807, 836, 836, 838, 838, 846, 871], "highest_longitudinal_frequency_at_gamma_cm-1": 874, "frequencies_at_zone_boundary_cm-1": {"A": [-89, -89, -54, -54, -54, -54, 25, 25, 25, 25, 35, 35, 52, 52, 60, 60, 60, 60, 112, 112, 112, 112, 116, 116, 116, 116, 134, 134, 138, 138, 153, 153, 153, 153, 187, 187, 187, 187, 193, 193, 204, 204, 204, 204, 227, 227, 240, 240, 267, 267, 271, 271, 271, 271, 354, 354, 362, 362, 362, 362, 469, 469, 469, 469, 481, 481, 485, 485, 500, 500, 500, 500, 544, 544, 544, 544, 580, 580, 580, 580, 615, 615, 806, 806, 837, 837, 837, 837, 873, 873], "M": [-71, -60, -50, -41, -37, -28, 23, 37, 47, 55, 56, 57, 62, 66, 79, 80, 80, 80, 107, 109, 113, 117, 120, 122, 126, 128, 138, 140, 145, 148, 150, 157, 166, 187, 188, 189, 190, 193, 194, 197, 203, 206, 214, 222, 230, 235, 236, 236, 249, 250, 270, 270, 283, 284, 321, 349, 350, 352, 354, 367, 467, 471, 471, 475, 480, 486, 489, 489, 497, 498, 500, 504, 534, 538, 544, 546, 573, 578, 581, 584, 611, 611, 807, 808, 835, 836, 842, 849, 859, 861], "L": [-63, -63, -43, -43, -41, -41, 38, 38, 39, 39, 62, 62, 72, 72, 80, 80, 80, 80, 108, 108, 116, 116, 117, 117, 125, 125, 142, 142, 142, 142, 157, 157, 183, 183, 190, 190, 193, 193, 193, 193, 199, 199, 216, 216, 228, 228, 237, 237, 251, 251, 270, 270, 284, 284, 340, 340, 350, 350, 361, 361, 469, 469, 474, 474, 482, 482, 490, 490, 498, 498, 501, 501, 535, 535, 545, 545, 576, 576, 585, 585, 611, 611, 807, 807, 836, 836, 842, 842, 865, 865]}, "dispersion_cm-1": {"(ζ, 0, 0)": {"ζ = 0": [-90, -89, -68, -67, -45, -45, 0, 0, 0, 26, 33, 33, 42, 47, 48, 70, 70, 77, 111, 111, 112, 115, 115, 118, 119, 123, 129, 131, 136, 144, 152, 152, 155, 155, 174, 179, 181, 191, 191, 192, 199, 203, 210, 228, 234, 234, 239, 239, 254, 263, 271, 271, 272, 277, 347, 347, 353, 354, 371, 371, 466, 466, 470, 472, 474, 483, 486, 487, 498, 498, 502, 503, 540, 544, 544, 544, 574, 576, 576, 583, 610, 625, 805, 807, 835, 838, 838, 846, 865, 871], "ζ = 1/4*": [-75, -70, -61, -56, -40, -33, 19, 23, 39, 41, 51, 53, 57, 61, 62, 68, 72, 73, 110, 112, 114, 118, 120, 120, 121, 125, 134, 141, 144, 148, 152, 152, 165, 174, 179, 179, 188, 191, 193, 194, 197, 202, 207, 217, 234, 234, 237, 240, 251, 255, 270, 271, 278, 280, 337, 349, 352, 355, 363, 368, 467, 468, 470, 475, 475, 486, 487, 487, 498, 498, 500, 503, 536, 544, 545, 547, 573, 575, 581, 582, 608, 618, 806, 807, 835, 837, 843, 846, 863, 864], "ζ = 1/2": [-71, -60, -50, -41, -37, -28, 23, 37, 47, 55, 56, 57, 62, 66, 79, 80, 80, 80, 107, 109, 113, 117, 120, 122, 126, 128, 138, 140, 145, 148, 150, 157, 166, 187, 188, 189, 190, 193, 194, 197, 203, 206, 214, 222, 230, 235, 236, 236, 249, 250, 270, 270, 283, 284, 321, 349, 350, 352, 354, 367, 467, 471, 471, 475, 480, 486, 489, 489, 497, 498, 500, 504, 534, 538, 544, 546, 573, 578, 581, 584, 611, 611, 807, 808, 835, 836, 842, 849, 859, 861]}, "(ζ, ζ, 0)": {"ζ = 0": [-90, -89, -68, -67, -45, -45, 0, 0, 0, 26, 33, 33, 42, 47, 48, 70, 70, 77, 111, 111, 112, 115, 115, 118, 119, 123, 129, 131, 136, 144, 152, 152, 155, 155, 174, 179, 181, 191, 191, 192, 199, 203, 210, 228, 234, 234, 239, 239, 254, 263, 271, 271, 272, 277, 347, 347, 353, 354, 371, 371, 466, 466, 470, 472, 474, 483, 486, 487, 498, 498, 502, 503, 540, 544, 544, 544, 574, 576, 576, 583, 610, 625, 805, 807, 835, 838, 838, 846, 865, 871], "ζ = 1/3*": [-59, -42, -42, -39, -39, -29, 46, 46, 49, 51, 51, 56, 71, 72, 72, 75, 75, 80, 115, 115, 115, 115, 119, 124, 126, 126, 140, 140, 147, 147, 158, 171, 172, 172, 185, 188, 188, 194, 195, 195, 201, 214, 214, 222, 222, 235, 235, 238, 249, 249, 270, 270, 284, 286, 331, 347, 347, 350, 350, 365, 464, 464, 479, 479, 481, 487, 491, 491, 491, 500, 503, 503, 534, 534, 548, 550, 580, 580, 587, 587, 597, 601, 807, 807, 841, 842, 842, 845, 856, 856], "ζ = 1/2": [-71, -60, -50, -41, -37, -28, 23, 37, 47, 55, 56, 57, 62, 66, 79, 80, 80, 80, 107, 109, 113, 117, 120, 122, 126, 128, 138, 140, 145, 148, 150, 157, 166, 187, 188, 189, 190, 193, 194, 197, 203, 206, 214, 222, 230, 235, 236, 236, 249, 250, 270, 270, 283, 284, 321, 349, 350, 352, 354, 367, 467, 471, 471, 475, 480, 486, 489, 489, 497, 498, 500, 504, 534, 538, 544, 546, 573, 578, 581, 584, 611, 611, 807, 808, 835, 836, 842, 849, 859, 861]}, "(0, 0, ζ)": {"ζ = 0": [-90, -89, -68, -68, -45, -45, 0, 0, 0, 26, 33, 33, 42, 47, 47, 70, 70, 77, 111, 111, 112, 112, 115, 115, 119, 119, 130, 131, 136, 144, 152, 152, 155, 155, 174, 174, 191, 191, 191, 192, 192, 199, 210, 234, 234, 237, 239, 242, 263, 271, 271, 272, 272, 273, 347, 347, 354, 354, 371, 371, 466, 466, 470, 470, 475, 483, 486, 487, 498, 498, 502, 502, 544, 544, 544, 544, 576, 576, 583, 583, 610, 620, 805, 807, 835, 835, 838, 838, 871, 874], "ζ = 1/4*": [-90, -89, -63, -63, -47, -47, 14, 14, 27, 29, 31, 31, 40, 51, 51, 68, 68, 70, 112, 112, 112, 112, 115, 115, 118, 118, 132, 132, 135, 142, 152, 152, 154, 154, 179, 179, 190, 190, 192, 194, 194, 196, 217, 223, 223, 235, 239, 241, 264, 271, 271, 271, 271, 271, 352, 352, 354, 354, 369, 369, 467, 467, 470, 470, 477, 483, 485, 486, 498, 498, 501, 501, 544, 544, 544, 544, 577, 577, 582, 582, 611, 618, 806, 807, 836, 836, 838, 838, 872, 874], "ζ = 1/2": [-89, -89, -54, -54, -54, -54, 25, 25, 25, 25, 35, 35, 52, 52, 60, 60, 60, 60, 112, 112, 112, 112, 116, 116, 116, 116, 134, 134, 138, 138, 153, 153, 153, 153, 187, 187, 187, 187, 193, 193, 204, 204, 204, 204, 227, 227, 240, 240, 267, 267, 271, 271, 271, 271, 354, 354, 362, 362, 362, 362, 469, 469, 469, 469, 481, 481, 485, 485, 500, 500, 500, 500, 544, 544, 544, 544, 580, 580, 580, 580, 615, 615, 806, 806, 837, 837, 837, 837, 873, 873]}}, "density_of_states": {"bin_width_cm-1": 50, "percent_of_modes": [5, 9, 13, 12, 9, 6, 2, 4, 0, 11, 7, 4, 2, 0, 0, 0, 7, 2], "percent_imaginary": 6.7}, "mean_frequency_cm-1": null, "zero_point_energy_meV_per_atom": null, "vibrational_entropy_J_per_K_mol_atoms": null, "isochoric_heat_capacity_J_per_K_mol_atoms": null}, "ground_state": {"method": "r²SCAN", "program": "our DFT code", "energy_above_hull_meV_per_atom": 45, "magnetic_order": "none"}, "notes_on_the_results": {"notes": ["There are imaginary modes at 4 of the 4 wavevectors that were calculated. The lowest calculated mode is 90i cm⁻¹ at Γ. It has 62% of its kinetic energy on Sn and 38% on O, and moves the atoms mostly perpendicular to c. O moves furthest. So the crystal would distort at 0 K, unless zero-point motion prevents it. Heat can make such a structure stable, which harmonic phonons can't show.", "The sums over the modes don't count as values, since they need every mode to be real. With every imaginary mode, which is 6.7% of all, taken as a real one of the same size, the sums over the zone give a mean frequency of 311 cm⁻¹, a zero-point energy of 57.9 meV per atom, and at 298 K an entropy of 26.8 and a heat capacity of 19.9 J/(K·mol of atoms). The lowest gap in the spectrum runs from 82 to 107 cm⁻¹."]}, "run_times": {"this_property": ["Our DFT code, r²SCAN single point, 88 runs: from 28 s (30 atoms, 144 k-points) to 3.8 min (60 atoms, 72 k-points) on 16 vCPUs (AMD EPYC), summing to 3.1 h.", "Our DFT code, r²SCAN DFPT permittivity and Born charges with their ground state (30 atoms, 48 k-points, further k-points of its own for the field's response): 54 s on 16 vCPUs (AMD EPYC).", "phonopy, phonon spectrum and thermal properties from given force constants (30 atoms): 6 s on 4 vCPUs (AMD EPYC).", "phonopy, phonon density of states from given force constants (30 atoms): 2 s on 4 vCPUs (AMD EPYC).", "phonopy, phonon dispersion from given force constants (30 atoms): 2 s on 4 vCPUs (AMD EPYC).", "Together these used 50 vCPU-hours."]}}